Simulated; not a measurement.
{"formula": "Tl2AcSbTe4", "space_group": "P2/m", "property": "refractive index and optical absorption", "method": {"name": "r²SCAN+rVV10 by independent particles, moved to HSE06's gap, without excitons, local fields, phonons or spin–orbit coupling", "program": "dft", "known_error": "In our tests on 54 crystals with direct gaps over 1.2 eV, it missed the refractive index measured below the gap by 3% on average, while Abbe numbers were about a quarter too high, and absorption near the edge was often only half the measured."}, "notes": ["If p, d or f levels of Tl, Sb and Te form a band edge, spin–orbit coupling mixes them, which can shrink the spread between polarisations.", "The remaining notes are on the crystal's structure and ground state.", "Without spin–orbit coupling, a narrow gap in r²SCAN+rVV10 of a compound of Sb, Te, Hg or Tl can be too wide as well as too narrow.", "With spin–orbit coupling a gap in r²SCAN+rVV10 is usually too narrow, so it needn't be nearer the real one than the gap without."], "caution": "Some of these results are doubtful; see the notes after them.", "structure": {"cell": {"a": 8.042, "b": 4.609, "c": 8.371, "beta": 108.44}, "sites": [["Tl", "1a", 0, 0, 0], ["Tl", "1e", 0.5, 0.5, 0], ["Ac", "1f", 0, 0.5, 0.5], ["Sb", "1g", 0.5, 0, 0.5], ["Te", "2m", 0.2594, 0, 0.7295], ["Te", "2n", 0.2759, 0.5, 0.2796]], "relaxed_in": "r²SCAN+rVV10", "starting_structure": "a calculated one from the Alexandria database"}, "values": {"refractive_index_at_long_wavelengths": 3.83, "electronic_permittivity": 14.6, "refractive_index_at_589_nm": 5.71, "refractive_index_at_589_nm_by_polarisation": {"at 50° from a": 5.61, "along b": 5.87, "at 31° from c": 5.65}, "birefringence_at_long_wavelengths": 0.098, "birefringence_at_589_nm": 0.257, "abbe_number": null, "onset_of_direct_absorption_at_1_per_μm_eV": 1.35, "onset_above_band_gap_eV": 0.9, "onset_of_direct_absorption_at_10_per_μm_eV": 1.78, "direct_absorption_at_589_nm_per_μm": 64, "efficiency_of_an_ideal_solar_cell_0.5_μm_thick_by_direct_absorption_percent": 6.0}, "ground_state": {"method": "r²SCAN+rVV10", "program": "dft", "energy_above_hull_meV_per_atom": 56, "magnetic_order": "none"}, "notes_on_the_results": {"notes": ["Every transition is moved up by 0.17 eV, which makes the least direct gap 1.15 eV, as in HSE06. The band gap in HSE06 is 0.45 eV, and without phonons nothing is absorbed between the two.", "The transition across r²SCAN+rVV10's least direct gap, at Γ, is allowed: its Kane energy 2|p|²/m is 1.54 eV, as a mean over polarisations.", "Some polarisation reaches 1 per μm at 1.24 eV, and at 1.42 eV all of them do, a spread of 0.18 eV. The first polarisation lies at 44° from c and the last along b, 90° apart.", "Up to 8 eV, the mean ε₂, smoothed by 0.1 eV, has peaks of 32 at 2.2 eV and 13 at 4.1 eV.", "Light of 589 nm lies above the direct gap, so the index there is the real part of a complex one, which we haven't tested and which can change fast with the wavelength. The mean index doesn't rise from 656 nm to 486, where it is 6.10 and 3.53, so it has no Abbe number.", "Sunlight (AM1.5G) offers 66.8 mA/cm² above the band gap of 0.45 eV, of which a film 500 nm thick on a mirror, with no reflection at its front, absorbs 35.7 by direct transitions. With only the radiative loss of a perfect absorber with that gap, a film's efficiency would be 6.0%. With so indirect a gap a real film also absorbs with a phonon's help, as silicon does, and could be far more efficient.", "Spin–orbit coupling, which is left out, narrows the least direct gap by 0.35 eV, and may move the onsets by as much. A solar cell's efficiency could be far from this one.", "The onsets share the error of HSE06's gap. In our tests on 27 semiconductors to which it gave under 1 eV, HSE06 missed the measured gap by 0.2 eV on average."]}, "run_times": {"this_property": ["HSE06 single point with band energies (8 atoms, 54 k-points, bands at 8 k-points): 35 s on 32 vCPUs (Intel Xeon).", "r²SCAN+rVV10 single point with independent-particle optics, 2 runs (8 atoms, 120 k-points): 98 s (1 k-point for the optics, 27 empty bands) and 25 min (63 empty bands, k·p interpolation between the k-points) on 4 vCPUs (Intel Xeon).", "Together these used 2.1 vCPU-hours."]}}